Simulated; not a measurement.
{"formula": "BaSnS2", "space_group": "Pm", "property": "Mössbauer parameters", "of": {"nucleus": "119Sn"}, "method": {"name": "r²SCAN+rVV10", "program": "dft", "known_error": "In our tests its isomer shifts missed 27 measured ones by 0.12 mm/s on average, and its splittings were typically a quarter off, and too large for tin(II)."}, "notes": ["The parameters are for atoms at rest. Velocities are for the γ ray of 23.87 keV. The splitting has the sign of eQVzz, for the excited level's tabulated quadrupole moment Q of −132 mb (Stone, IAEA, INDC(NDS)-0833, 2021).", "The isomer shift is against CaSnO₃ or SnO₂, from the density at the nucleus by a straight line that is fitted to the measured shifts of 27 sites. How well it ranks similar crystals hasn't been tested.", "Spin–orbit coupling is left out, which can move the gradients at and beside Sn. In our tests it moved some heavy elements' by next to nothing, and Bi's in Bi₂Se₃ by over half."], "caution": "The crystal's structure or ground state is in some doubt; see the notes after the results.", "values": {"sites": {"Sn": {"isomer_shift_mm_per_s": 2.93, "quadrupole_splitting_mm_per_s": 1.91, "Vzz_1e21_V_per_m2": -23.0, "asymmetry": 0.17, "Vzz_axis": "at 23° to its shortest bond (to S)"}}}, "structure": {"cell": {"a": 4.353, "b": 4.347, "c": 6.107, "beta": 105.54}, "sites": [["Ba", "1a", 0, 0, 0], ["Sn", "1b", 0.3706, 0.5, 0.4716], ["S", "1a", 0.7244, 0, 0.4508], ["S", "1b", 0.4631, 0.5, 0.8879]], "relaxed_in": "r²SCAN+rVV10", "starting_structure": "a calculated one from the Alexandria database"}, "ground_state": {"method": "r²SCAN+rVV10", "program": "dft", "energy_above_hull_meV_per_atom": 8, "magnetic_order": "none"}, "notes_on_the_results": {"notes": ["By Löwdin's projections, Sn's valence shell holds 1.62 s and 1.87 p electrons, of which the p orbital along the axis of Vzz holds 0.76 electrons, and the two across it 0.55 each on average. These counts move charge from anions to cations, so they compare only between sites with like neighbours, and to about 0.03 electron. In our tests such counts followed large changes of a gradient, but not always those of about 10%. In a few test crystals an s electron was worth about +3.6 mm/s of shift, and a p electron −0.4.", "The remaining notes are on the crystal's structure and ground state.", "The crystal lies 8 meV per atom above another structure of this formula, a measured one (COD 2106986) in space group P2_1/c.", "At its size, the gap in r²SCAN+rVV10 is typically 20 to 40% too narrow, by our tests, and can be under half the real one."]}, "run_times": {"this_property": ["r²SCAN+rVV10 single point with electric field gradients (4 atoms, 336 k-points): 13 s on 4 vCPUs (AMD EPYC).", "r²SCAN+rVV10 single point (4 atoms, 336 k-points): 15 s on 4 vCPUs (AMD EPYC).", "Together these used 1.9 vCPU-minutes."]}}